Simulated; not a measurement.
{"formula": "CaFeNiP2", "space_group": "I-4m2", "property": "orbital make-up of the electronic states", "method": {"name": "r²SCAN, with Löwdin's projections of the states", "program": "our DFT code", "known_error": "In our tests on 61 crystals, our DFT code and VASP agreed within 0.05 eV on a centre and 1 point on a share nine times in ten, but another choice of orbitals often changes a share by 10 to 60% of itself, and typically moves a centre by 0.1 eV, or by 0.3 for an early metal's d and 0.7 for a metal's p."}, "notes": ["Our DFT code projects the states on free atoms' orbitals, made orthogonal by Löwdin's method, and our own script averages over energy, so counts and shares are approximate.", "A shell's centre is the mean energy of the middle 80% of its filled states, over all its element's atoms, and its marks are the means around their 10% and 90% points. Its count includes its share of the bonds, so a formally empty shell has one too.", "Energies are from the Fermi level, and states are counted down to −12 eV, or −17 for P 3p. A shell may have gaps between its marks, so its centre is a mean and needn't be a level. Weight in a distant band can pull a mark far out, and the centre too.", "Densities of states are of both spins, and are converged to about 5%, except beside narrow peaks and in dips. Those at the Fermi level are averaged over about 0.1 eV, so beside a steep edge they take in its tail.", "The rest of the states lies in shells that aren't named, such as most elements' outer s, or in no orbital, as between the atoms. Most metals' empty p shells aren't projected on, so their neighbours' counts and shares take in part of that weight.", "The empty d shell of Ca is projected on for the shares, and not for the counts.", "The d shell of Ca is wide enough to take in part of the neighbours' states, so its weight at the Fermi level can be too high.", "The remaining notes are on the crystal's structure and ground state.", "r²SCAN puts the magnetic metals Cr, Fe and Co too low in energy beside many of their compounds, so one that has been made can seem unstable, most of all where that element is among its competing phases.", "r²SCAN can give a metal moments that are too large, or that the real one lacks, and can choose the wrong order."], "structure": {"cell": {"a": 3.878, "c": 9.858}, "sites": [["Ca", "2a", 0, 0, 0], ["Fe", "2c", 0, 0.5, 0.25], ["Ni", "2d", 0, 0.5, 0.75], ["P", "4e", 0, 0, 0.3668]], "relaxed_in": "r²SCAN", "starting_structure": "a calculated one from the Open Quantum Materials Database"}, "values": {"filled_shells": {"Fe 3d": {"electrons_per_atom": 6.9, "centre_eV": -2.69, "lower_mark_eV": -5.1, "upper_mark_eV": -0.8}, "Ni 3d": {"electrons_per_atom": 8.9, "centre_eV": -2.54, "lower_mark_eV": -4.6, "upper_mark_eV": -1.0}, "P 3p": {"electrons_per_atom": 4.0, "centre_eV": -4.66, "lower_mark_eV": -6.6, "upper_mark_eV": -1.5}}, "states_at_the_fermi_level_per_eV_per_atom": 0.36, "mean_states_per_eV_per_atom_in_ranges_from_the_fermi_level": {"−1.5 to 0 eV": 0.67, "−0.3 to 0 eV": 0.37, "0 to 0.3 eV": 0.47, "0 to 1.5 eV": 0.5}, "shares_at_the_fermi_level_percent": {"Fe 3d": 37, "P 3p": 20, "Ni 3d": 18, "Ca 3d": 13, "the rest": 12}, "states_at_the_fermi_level_per_eV_per_atom_of_its_element": {"Ca 3d": 0.23, "Fe 3d": 0.65, "Ni 3d": 0.33, "P 3p": 0.18}}, "ground_state": {"method": "r²SCAN", "program": "our DFT code", "energy_above_hull_meV_per_atom": 3, "magnetic_order": "antiferromagnetic"}, "notes_on_the_results": {"notes": ["Within 1.5 eV of the Fermi level the density of states, per eV and atom and averaged over about 0.1 eV, is highest (1.21) at −1.25 eV. It stays above half of that from −1.43 to −0.63 eV. Within 1.5 eV of the Fermi level it is lowest (0.32) at −0.05 eV."]}, "run_times": {"this_property": ["Our DFT code, r²SCAN single point with density of states, 2 runs (10 atoms, 448 k-points, 2,352-point k-mesh for the density of states, spin-polarised): 48 to 67 s each on 16 vCPUs (AMD EPYC).", "Of these, the runs added for the analysis of the shells (methods run: r²SCAN) used 13 vCPU-minutes.", "Of these, the runs added for the analysis of the Fermi level (methods run: r²SCAN) used 18 vCPU-minutes.", "A calculation may also rest on runs that weren't added for it."]}}